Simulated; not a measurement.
{"formula": "MoMnPd4", "space_group": "P4/mmm", "property": "magnetic moments under pressure", "method": {"name": "r²SCAN, from cells of slightly less and more volume with the shape and atoms relaxed, at 0 K", "program": "dft", "known_error": "In our tests of r²SCAN on three strongly magnetic metals, the net moment's fall with pressure was within 12% of the measured one in two of them, but three times too small in YFe₂, and in 29 crystals whose d ln m/d ln V was 1 or more, another meta-GGA found no magnetic order in half, and typically differed by a factor of two in the rest."}, "notes": ["The remaining notes are on the crystal's structure and ground state.", "r²SCAN can give a metal moments that are too large, or that the real one lacks, and can choose the wrong order."], "structure": {"cell": {"a": 2.772, "c": 11.565}, "sites": [["Mo", "1a", 0, 0, 0], ["Mn", "1d", 0.5, 0.5, 0.5], ["Pd", "2g", 0, 0, 0.3425], ["Pd", "2h", 0.5, 0.5, 0.1655]], "relaxed_in": "r²SCAN", "starting_structure": "a calculated one from the Alexandria database"}, "values": {"log_moment_slope_with_log_volume": 0.43, "hydrostatic_bulk_modulus_GPa": 184}, "ground_state": {"method": "r²SCAN", "program": "dft", "energy_above_hull_meV_per_atom": 16, "magnetic_order": "antiferromagnetic"}, "notes_on_the_results": {"notes": ["With 2% less and more volume (steps of 0.02 in ln V), and the shape and atoms relaxed, in the same magnetic order, the pressure changes by +3.88 and −3.47 GPa, which is a bulk modulus of 184 GPa. Each 1% of volume changes a by 0.34% and c by 0.32%.", "The integral of the spin density's size, which is 0.74 μB per atom, changes by −0.88% when squeezed and by +0.85% when stretched, so d ln m/d ln V is 0.43."]}, "run_times": {"this_property": ["r²SCAN relaxation in a fixed cell, 5 runs (12 atoms, 675 k-points, spin-polarised): from 23 s to 48 s (both of those: 3 steps) on 16 vCPUs, summing to 2.4 min."]}}